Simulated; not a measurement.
{"material": "amorphous SiO₂/largely crystalline HfO₂ with an oxide layer of 75% La and 25% Tl", "family": "dipole layers between amorphous silica and largely crystalline hafnia", "design": {"dopant": "Tl", "codopant": "La", "share": 75}, "added_cations_1e14_per_cm2": {"La": 5.44, "Tl": 1.81}, "method": "Learned potentials made this structure. NEP89 quenched the two films, and PET-MAD relaxed them, and then, with every mass set to 25 u, melted the middle of the stack at 5000 K, held it at 3200 K for 4.5 ps, cooled it to 1400 K in 9 ps and then to 100 K, and relaxed it. r²SCAN at 500 eV (PAW, Γ point, dipole correction) then relaxed it for up to 12 steps, towards 0.12 eV/Å. Atoms tagged 0 stayed where the potentials put them, and those tagged 2 moved as one body. The undoped stacks' and crystalline oxides' values were calculated beforehand in the DFT code, with the same PAW files. A threshold shift is the vacuum step of a blank, which is the same stack with a layer of HfO₂, less this stack's.", "check_against_measurements": "This method missed its check: for six elements, differences between mean shifts were 0.32 V off, where 0.25 was allowed and predicting no change gives 0.44. That supports a large change's direction, and not its size. The other quantities are unchecked. No measured shift was compared for Tl.", "limits": "There is no silicon channel, gate metal or fixed charge, and the layer was put at the interface by hand. The potentials have no explicit long-range electrostatics. PET-MAD's energies favour large dipoles more than r²SCAN's do, so it probably exaggerates differences between layers. The slab's free faces can set its gap. The melt's height is fixed by an assumed volume for each oxide, which the added thickness mostly repeats.", "note": "This is one small glass. Its step scatters from glass to glass by 0.6 to 1.2 V, depending on the layer, so only the mean of many is a prediction. A state's shares are as the DFT code divides it among the atoms, and another division would give other shares.", "zero_of_the_shifts": "The blank only adds HfO₂ to HfO₂, which should shift nothing, yet its vacuum step lies 0.26 ± 0.05 V from that of the stack with no layer, for an unknown cause. So the zero of these shifts is unsure by about that much, and those from the blank were mostly more negative than the measured ones.", "threshold_shift_of_all_cells_V": {"mean": -0.825, "standard_error": 0.069, "cells": 127, "mean_from_the_stack_with_no_layer": -0.556}, "r2SCAN": {"vacuum_step_hafnia_less_silica_eV": -1.287, "slab_gap_eV": 3.3, "highest_filled_state_shares": {"O": 0.61, "Si": 0.02, "Hf": 0.01, "Tl": 0.34, "La": 0.02}, "lowest_empty_state_shares": {"O": 0.46, "Si": 0.0, "Hf": 0.54, "Tl": 0.0, "La": 0.0}, "threshold_shift_V": -0.321, "largest_force_left_eV_per_angstrom": 0.448, "dopants": {"La": {"effective_coordination_number": 5.1, "oxygen_bond_angstrom": 2.404, "share_of_its_oxygens_on_Si": 0.48, "share_of_its_oxygens_on_Hf": 0.52}, "Tl": {"effective_coordination_number": 4.83, "oxygen_bond_angstrom": 2.75, "share_of_its_oxygens_on_Si": 0.8, "share_of_its_oxygens_on_Hf": 0.3}}, "Si_O_Si_bridges": 41, "oxygens_on_one_Si": 14, "O_O_bonds": 0}, "structure_from_the_learned_potentials": {"cell_angstrom": [10.5, 10.5, 29.0], "elements": "O O O Si O Si O Si O O O Si Si O Si O Si O O Si O O O Si Si O O O Si Si O Si O Si O Si O Si O Si O O Si O Si O O O O Si O O O O O O O O O O Si O Si O Si O O O O O Si O Hf Hf O Hf O O O O O O Hf O Hf Hf O Hf O Hf O O O O O Hf Hf Hf O O Hf O Hf O O O O Hf Hf O O O Hf O O O Hf O O Hf O O O Hf O O O O O O Hf O Hf O O O Hf O O Hf O O Hf O Tl O O La La La La O O O Tl O O O O O La La", "tags": "111010011010001111101001000000111001010101100100101101010011110010001110222112122122121111221112111212121121212122121122212221212111212212121221111111111111111111", "positions_angstrom": [[2.585, 6.08, 9.796], [3.938, 9.237, 11.801], [4.719, 0.359, 9.698], [3.048, 6.274, 8.295], [9.682, 7.36, 12.231], [3.704, 4.766, 5.83], [3.866, 1.414, 7.34], [4.162, 9.424, 10.231], [1.442, 1.573, 9.048], [5.513, 8.206, 5.215], [5.795, 5.788, 9.625], [8.765, 9.824, 6.148], [5.03, 0.634, 8.157], [2.208, 0.648, 5.391], [3.794, 2.659, 17.37], [0.111, 10.007, 9.836], [5.613, 7.22, 8.875], [10.459, 5.989, 14.376], [8.492, 1.166, 9.652], [8.962, 6.721, 6.339], [3.692, 5.519, 12.208], [8.94, 5.704, 7.618], [10.147, 10.12, 5.303], [2.489, 5.272, 11.17], [7.987, 1.631, 8.134], [7.657, 6.452, 5.368], [0.04, 3.918, 8.776], [5.44, 9.821, 7.265], [5.764, 9.775, 5.658], [8.961, 4.293, 8.415], [7.41, 8.544, 12.879], [8.238, 7.907, 11.662], [9.303, 0.069, 12.027], [3.611, 1.467, 5.74], [2.461, 5.691, 5.227], [10.33, 5.948, 12.76], [8.666, 0.412, 7.337], [10.362, 3.066, 12.634], [1.766, 6.825, 7.474], [1.372, 10.413, 8.919], [6.324, 6.992, 7.412], [8.055, 4.426, 9.738], [6.233, 3.425, 13.222], [6.371, 1.542, 8.207], [6.106, 6.777, 5.807], [9.445, 2.288, 13.693], [8.414, 3.063, 7.485], [5.112, 5.533, 5.404], [2.637, 9.57, 9.542], [1.471, 6.856, 5.864], [5.571, 8.46, 9.974], [0.034, 2.444, 11.125], [4.819, 0.511, 5.063], [7.209, 4.164, 14.271], [8.879, 8.308, 6.744], [6.345, 4.16, 11.736], [3.632, 4.993, 7.45], [3.628, 3.132, 5.417], [1.268, 5.935, 12.033], [9.617, 4.545, 12.376], [9.138, 10.373, 10.452], [8.417, 1.606, 16.196], [1.202, 9.896, 5.81], [1.726, 8.403, 5.33], [6.92, 5.16, 10.636], [1.096, 9.805, 7.414], [4.09, 7.516, 8.493], [7.354, 10.024, 5.331], [7.449, 6.522, 11.335], [4.696, 3.467, 13.759], [0.908, 2.935, 9.836], [10.402, 6.494, 5.597], [4.081, 9.376, 23.503], [9.338, 9.371, 23.515], [5.228, 0.623, 23.937], [5.592, 9.357, 19.682], [1.061, 4.038, 20.294], [0.302, 2.371, 22.118], [5.557, 9.077, 17.764], [5.553, 5.875, 22.118], [5.224, 4.126, 23.932], [7.07, 7.885, 20.199], [4.077, 5.873, 23.502], [8.084, 2.372, 21.932], [9.473, 0.304, 17.173], [1.419, 0.623, 22.4], [7.66, 4.011, 17.64], [0.691, 5.552, 18.896], [6.39, 0.845, 20.169], [7.391, 5.747, 18.563], [0.304, 9.373, 22.12], [8.079, 5.875, 21.931], [1.309, 0.575, 20.27], [3.564, 4.033, 16.587], [5.883, 9.545, 14.665], [1.414, 7.622, 22.396], [4.3, 2.134, 20.154], [0.671, 2.359, 19.105], [0.183, 3.934, 17.874], [2.788, 0.628, 23.876], [2.326, 9.379, 19.833], [10.481, 7.618, 23.93], [4.206, 5.902, 20.131], [5.223, 7.624, 23.933], [4.458, 4.031, 20.557], [9.3, 9.363, 18.704], [8.042, 0.624, 23.893], [6.493, 8.406, 16.173], [4.078, 2.373, 23.505], [4.08, 8.04, 20.052], [2.827, 5.87, 21.913], [2.685, 5.849, 18.969], [1.415, 4.121, 22.398], [2.832, 9.384, 21.915], [5.2, 7.018, 15.389], [5.559, 9.376, 22.123], [7.336, 2.573, 19.021], [0.26, 9.895, 15.766], [2.784, 4.124, 23.871], [9.336, 2.369, 23.515], [0.299, 5.87, 22.115], [0.911, 7.828, 20.254], [8.038, 7.624, 23.888], [6.669, 4.124, 22.414], [10.481, 4.12, 23.932], [9.287, 6.433, 19.272], [2.831, 2.371, 21.914], [9.164, 1.73, 18.928], [2.785, 7.625, 23.865], [0.835, 1.091, 17.501], [9.235, 8.239, 20.19], [3.968, 0.116, 19.848], [9.333, 5.869, 23.514], [8.279, 9.379, 16.084], [8.038, 4.122, 23.888], [8.088, 9.381, 21.932], [2.184, 10.279, 16.311], [10.485, 0.62, 23.935], [2.794, 8.685, 15.328], [6.673, 0.624, 22.417], [7.792, 6.812, 16.876], [5.558, 2.374, 22.124], [6.668, 7.624, 22.415], [7.121, 4.138, 20.15], [1.204, 9.567, 12.508], [6.472, 1.817, 13.073], [5.249, 2.455, 18.282], [9.975, 7.628, 15.967], [2.894, 4.516, 14.303], [7.966, 0.34, 13.922], [3.414, 7.059, 16.975], [2.123, 3.774, 10.555], [8.368, 8.892, 10.365], [2.829, 2.512, 18.747], [4.193, 0.96, 13.648], [5.445, 6.089, 18.572], [2.4, 9.132, 17.896], [1.291, 3.296, 13.38], [3.518, 1.341, 16.448], [1.022, 6.562, 17.155], [5.172, 7.802, 13.161], [8.954, 3.775, 15.538]]}, "structure_after_r2SCAN": {"cell_angstrom": [10.5, 10.5, 29.0], "elements": "O O O Si O Si O Si O O O Si Si O Si O Si O O Si O O O Si Si O O O Si Si O Si O Si O Si O Si O Si O O Si O Si O O O O Si O O O O O O O O O O Si O Si O Si O O O O O Si O Hf Hf O Hf O O O O O O Hf O Hf Hf O Hf O Hf O O O O O Hf Hf Hf O O Hf O Hf O O O O Hf Hf O O O Hf O O O Hf O O Hf O O O Hf O O O O O O Hf O Hf O O O Hf O O Hf O O Hf O Tl O O La La La La O O O Tl O O O O O La La", "tags": "111010011010001111101001000000111001010101100100101101010011110010001110222112122122121111221112111212121121212122121122212221212111212212121221111111111111111111", "positions_angstrom": [[2.479, 6.086, 9.764], [3.892, 9.003, 11.678], [4.689, 0.315, 9.687], [3.048, 6.274, 8.295], [9.796, 7.122, 11.735], [3.704, 4.766, 5.83], [3.866, 1.414, 7.34], [4.134, 9.346, 10.143], [1.404, 1.549, 9.056], [5.513, 8.206, 5.215], [5.769, 5.787, 9.553], [8.765, 9.824, 6.148], [5.03, 0.634, 8.157], [2.208, 0.648, 5.391], [3.191, 3.097, 17.055], [0.037, 9.953, 9.762], [5.626, 7.235, 8.849], [10.193, 6.114, 14.21], [8.47, 1.157, 9.651], [8.962, 6.721, 6.339], [3.76, 5.596, 12.049], [8.94, 5.704, 7.618], [10.147, 10.12, 5.303], [2.519, 5.23, 11.105], [7.987, 1.631, 8.134], [7.657, 6.452, 5.368], [0.04, 3.918, 8.776], [5.44, 9.821, 7.265], [5.764, 9.775, 5.658], [8.961, 4.293, 8.415], [7.859, 8.286, 13.129], [8.323, 7.809, 11.652], [9.354, 0.117, 12.013], [3.611, 1.467, 5.74], [2.461, 5.691, 5.227], [10.294, 5.863, 12.632], [8.666, 0.412, 7.337], [10.187, 2.976, 12.623], [1.766, 6.825, 7.474], [1.329, 10.394, 8.916], [6.324, 6.992, 7.412], [8.075, 4.48, 9.741], [6.02, 3.488, 13.038], [6.371, 1.542, 8.207], [6.106, 6.777, 5.807], [9.116, 2.368, 13.662], [8.414, 3.063, 7.485], [5.112, 5.533, 5.404], [2.602, 9.554, 9.506], [1.471, 6.856, 5.864], [5.62, 8.473, 9.916], [-0.025, 2.434, 11.095], [4.819, 0.511, 5.063], [6.893, 4.426, 14.009], [8.879, 8.308, 6.744], [6.171, 4.108, 11.516], [3.632, 4.993, 7.45], [3.628, 3.132, 5.417], [1.331, 5.697, 12.152], [9.536, 4.482, 12.299], [9.124, 10.369, 10.458], [7.508, 2.068, 16.436], [1.202, 9.896, 5.81], [1.726, 8.403, 5.33], [6.871, 5.168, 10.571], [1.096, 9.805, 7.414], [4.09, 7.516, 8.493], [7.354, 10.024, 5.331], [7.302, 6.537, 11.373], [4.489, 3.438, 13.555], [0.884, 2.914, 9.835], [10.402, 6.494, 5.597], [3.446, 9.843, 23.112], [8.703, 9.838, 23.124], [4.593, 1.09, 23.546], [4.944, 9.814, 19.264], [0.448, 4.555, 19.917], [-0.333, 2.838, 21.728], [4.835, 9.495, 17.339], [4.919, 6.342, 21.727], [4.589, 4.593, 23.541], [6.421, 8.365, 19.832], [3.442, 6.34, 23.112], [7.449, 2.838, 21.541], [8.807, 0.716, 17.015], [0.784, 1.09, 22.01], [7.18, 4.551, 17.229], [0.046, 6.087, 18.525], [5.774, 1.286, 19.764], [6.788, 6.158, 18.289], [-0.33, 9.84, 21.729], [7.444, 6.342, 21.54], [0.678, 1.042, 19.885], [3.038, 4.536, 16.387], [5.673, 9.509, 14.116], [0.779, 8.089, 22.006], [3.83, 2.584, 19.762], [0.091, 2.859, 18.801], [-0.401, 4.44, 17.503], [2.153, 1.095, 23.485], [1.702, 9.862, 19.437], [9.846, 8.084, 23.539], [3.549, 6.357, 19.694], [4.589, 8.091, 23.543], [3.785, 4.5, 20.169], [8.719, 9.886, 18.538], [7.407, 1.09, 23.503], [5.903, 8.68, 15.891], [3.444, 2.84, 23.114], [3.417, 8.519, 19.625], [2.192, 6.337, 21.523], [2.042, 6.365, 18.512], [0.78, 4.588, 22.007], [2.198, 9.851, 21.524], [4.522, 7.314, 15.081], [4.924, 9.843, 21.732], [6.821, 2.966, 18.406], [-0.534, 10.403, 15.435], [2.149, 4.591, 23.48], [8.701, 2.836, 23.124], [-0.336, 6.337, 21.724], [0.306, 8.277, 19.886], [7.404, 8.091, 23.497], [6.034, 4.591, 22.023], [9.846, 4.587, 23.542], [8.641, 6.899, 18.974], [2.196, 2.838, 21.523], [8.646, 2.202, 18.77], [2.15, 8.092, 23.475], [0.114, 1.694, 17.066], [8.608, 8.675, 19.922], [3.345, 0.589, 19.518], [8.698, 6.336, 23.123], [7.599, 9.822, 16.003], [7.403, 4.589, 23.497], [7.453, 9.848, 21.542], [1.408, 10.917, 15.904], [9.85, 1.087, 23.544], [2.001, 9.298, 14.946], [6.038, 1.091, 22.027], [7.212, 7.218, 16.513], [4.923, 2.84, 21.733], [6.034, 8.091, 22.024], [6.464, 4.524, 19.66], [1.3, 9.239, 12.395], [6.362, 1.912, 12.914], [4.658, 2.844, 17.86], [9.296, 8.042, 15.409], [2.697, 4.471, 14.145], [7.768, 0.344, 13.676], [2.676, 7.664, 16.556], [2.142, 3.726, 10.529], [8.28, 8.918, 10.463], [2.244, 2.901, 18.407], [4.018, 0.92, 13.267], [4.862, 6.584, 18.226], [1.713, 9.79, 17.49], [1.066, 3.061, 13.459], [2.833, 1.922, 15.985], [0.254, 7.206, 16.855], [5.227, 7.509, 12.866], [8.61, 4.045, 15.367]]}, "run_times": ["melt and quench of 2 cells with the learned potential PET-MAD, 64 runs (162 atoms): 4,202 to 8,250 s each on 4 vCPUs (AMD EPYC).", "r²SCAN relaxation, 127 runs (162 atoms): 141 to 1,299 s each on 16 vCPUs (AMD EPYC, Intel Xeon).", "HSE06 single point, 4 runs (162 atoms): 503 to 770 s each on 16 vCPUs (AMD EPYC, Intel Xeon)."]}